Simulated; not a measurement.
{"formula": "Zn2TeSe", "space_group": "P-4m2", "property": "barrier to an ion's migration", "of": {"ion": "Zn", "charge": 2, "mechanism": "interstitial", "path": "the easiest that leads in all three directions"}, "method": {"name": "r²SCAN+rVV10 in a supercell, on paths from nudged elastic bands in the learned potential PET-MAD", "program": "The DFT code, with UPET 0.3.1 and ASE 3.30 for the paths", "known_error": "For insulators' own interstitials we have compared only four barriers with measurements, and plain r²SCAN was 0.2 to 0.4 eV too low for F in three fluorites, and 0.06 for Ag in AgBr."}, "notes": ["The barrier is the least energy, above the lowest form of one isolated interstitial, at which the hops that were found join into one network in three directions. The energy to make the interstitial, its binding to other defects, and zero-point motion are left out.", "The supercell has 64 atoms and repeats every 11.7 Å, with the crystal's lattice held. The interstitial is made by adding Zn²⁺, against a uniform background charge, so no polaron goes with it.", "The potential's own values and the hops' lengths come from structures that the learned potential PET-MAD relaxed and DFT didn't. The potential was trained on r²SCAN, and has no notion of charge.", "Fixed settings of the search for hops, unless a run says otherwise: BFGS relaxes the defect's forms to 0.015 eV/Å or for 150 steps, whichever comes first. A band starts with 5 to 9 images between its ends, and has springs of 1 eV/Å² and the improved tangent. FIRE moves it to 0.3 eV/Å or for 25 steps, and then, with its top image climbing and looser limits for the others, to 0.04 eV/Å or for 80 steps. A band that passes a resting place is split there. A top image that hasn't settled is then moved on its own, by BFGS. A hop is given up if its ends relax to other places, if over 0.12 eV/Å is left on its top image, or if an atom jumps over 2.2 Å between images. In a larger cell BFGS relaxes each form and saddle to 0.01 eV/Å or for 110 steps, with a saddle kept from moving along its band. Any band still running 120 minutes into the search is stopped, and so is any relaxation at 180 minutes.", "Fixed settings of DFT's correction of a hop: it takes up to 10 quasi-Newton steps, which start from the potential's force constants and move no atom over 0.2 Å. They end once the next is predicted to change the energy by under 0.02 eV, or 0.06 after the last that is allowed, and that change is added. A saddle whose first forces reach 0.15 eV/Å (rms) is also tested by a step off it, if any step is left.", "The values leave out spin–orbit coupling.", "The remaining notes are on the crystal's structure and ground state.", "The gap in r²SCAN+rVV10 is typically 20 to 30% too narrow, by our tests.", "With spin–orbit coupling a gap in r²SCAN+rVV10 is usually too narrow, so it needn't be nearer the real one than the gap without."], "caution": "Some of these results are doubtful; see the notes after them.", "structure": {"cell": {"a": 4.152, "c": 5.847}, "sites": [["Zn", "2g", 0, 0.5, 0.2686], ["Te", "1a", 0, 0, 0], ["Se", "1c", 0.5, 0.5, 0.5]], "relaxed_in": "r²SCAN+rVV10", "starting_structure": "an ordered model of a disordered alloy, made by putting other elements into a structure from the Materials Project or the Crystallography Open Database and relaxing it with the learned potential PET-OMat"}, "values": {"barrier_in_all_three_directions_eV": 0.66, "hops_calculated_in_DFT": [{"between": "form A and form B", "length_Å": 2.57, "direction": "along ⟨201⟩", "saddle_above_the_lowest_form_eV": 0.21}, {"between": "form A and form C", "length_Å": 2.51, "direction": "along ⟨201⟩", "saddle_above_the_lowest_form_eV": 0.66}, {"between": "form B and form C", "atoms_move_by_Å": [2.6, 2.46], "saddle_above_the_lowest_form_eV": 0.7}], "energy_above_the_lowest_form_eV": {"form A": 0.0, "form B": 0.16}, "neighbours_of_the_moving_ion": {"at_the_limiting_saddle": "2 Se at 2.63 Å, 2 Te at 2.80 to 2.99 Å and 4 Zn at 2.58 to 2.89 Å", "nearest_other_atom_there": "Se at 3.26 Å", "nearest_Se_there_had_they_not_moved": "2.67 Å"}, "by_the_learned_potential_alone": {"barrier_in_all_three_directions_without_size_correction_eV": null, "energies_along_the_limiting_hop_without_size_correction_eV": [0.0, 0.13, 0.41, 0.55, 0.5, 0.35, 0.26], "limiting_hop_bows_by_Å": 0.0}}, "ground_state": {"method": "r²SCAN+rVV10", "program": "dft", "energy_above_hull_meV_per_atom": 25, "magnetic_order": "none"}, "notes_on_the_results": {"notes": ["As the potential relaxes it in this supercell, without DFT, the interstitial can rest in several forms. Form A is at (0.50, 0.00, 0.26), with 2 Se at 2.51 Å and 2 Te at 2.64 Å. Form B, which is 0.05 eV higher, is at (0.50, 0.50, 0.00), with 2 Se at 2.91 to 2.94 Å, 4 Te at 2.97 Å and 4 Zn at 2.72 Å. Form C, which is 0.26 eV higher, is at (0.00, 0.00, 0.50), with 4 Se at 2.96 to 3.01 Å, 2 Te at 3.00 Å and 4 Zn at 2.58 Å.", "The barrier isn't corrected for the strain between the defect and its periodic copies, which is often worth 0.1 eV. The potential's correction, from a cell of 320 atoms (21.9 Å), wasn't applied, since its energies, on structures that it relaxed and DFT didn't, shift there against each other by up to 0.23 eV, which is more than strain would explain, so the cell's size may matter more than usual.", "On the potential's interstitial and saddle, r²SCAN+rVV10 found forces of 0.10 eV/Å (rms). Relaxing them in r²SCAN+rVV10 moved atoms by up to 0.79 Å. That took 1 step for the interstitial and 4 steps for the saddle.", "The easiest path, which crosses the crystal in the ab plane, takes 0.21 eV, by a calculation that rests partly on structures which only the potential relaxed.", "The potential's own barrier has no value, since the interstitial's forms shift against each other by 0.22 eV between supercells of 64 and 320 atoms. Taken as they stand, its energies give 0.55 eV in this supercell.", "In the supercell the potential has 0.34 eV for the saddle that limits its own easiest path, and on the same structures, with no atom moved, a second potential, PET-OMat, has 0.22 eV.", "The search follows a limited number of forms and hops, and can miss a lower path. Of 5 candidate hops, 4 were followed to a saddle.", "The remaining notes are on the crystal's structure and ground state.", "Another structure of this formula, one from Alexandria in space group I-42d, lies 11 meV per atom below the crystal."]}, "run_times": {"this_property": ["The learned potential PET-MAD, relaxations and nudged elastic bands for an interstitial's hops (65 atoms, at least 4 paths, minima and saddles relaxed again with 321 atoms): 2.1 min on 16 vCPUs (AMD EPYC).", "The learned potential PET-MAD, finite-difference Hessian to precondition DFT's steps, 5 runs (65 atoms): 49 to 67 s each on 4 vCPUs (AMD EPYC), summing to 4.9 min.", "r²SCAN+rVV10 single point, 14 runs (65 atoms, 1 k-point, charged cell): 31 to 42 s each on 4 vCPUs (AMD EPYC), summing to 8.5 min.", "Together these used 87 vCPU-minutes."]}}